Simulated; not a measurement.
{"formula": "La5SnGe2", "space_group": "I4/mcm", "property": "electric field gradients and quadrupole couplings", "method": {"name": "r²SCAN", "program": "dft", "known_error": "These runs use the DFT code's usual PAW data, as the ground state did."}, "notes": ["The gradients are for atoms at rest. Vzz is the tensor's principal value of largest size. A coupling is the size of eQVzz/h, for the isotope's tabulated quadrupole moment Q (Stone, IAEA, INDC(NDS)-0833, 2021). A site's number counts its element's sites in the structure's order.", "Spin–orbit coupling is left out, which can move the gradients at and beside Sn. In our tests it moved some heavy elements' by next to nothing, and Bi's in Bi₂Se₃ by over half.", "The gradients are those of the magnetic state, whose order, uneven filling of the orbitals or slight distortion can give a site a gradient or an asymmetry that the structure's symmetry forbids. Where it makes a site's atoms differ, the largest is given. An NQR line leaves out the hyperfine field of that order, which would split it.", "The remaining notes are on the crystal's structure and ground state.", "r²SCAN can give a metal moments that are too large, or that the real one lacks, and can choose the wrong order."], "caution": "Some of these results are doubtful; see the notes after them.", "values": {"sites": {"La1": {"Vzz_1e21_V_per_m2": 14.8, "asymmetry": 0.0, "Vzz_axis": "along c", "isotope": "139La", "quadrupole_coupling_size_MHz": 73.6, "highest_NQR_line_MHz": 15.8}, "La2": {"Vzz_1e21_V_per_m2": 2.6, "asymmetry": 0.32, "Vzz_axis": "at 29° to its shortest bond (to Ge)", "isotope": "139La", "quadrupole_coupling_size_MHz": 13.0, "highest_NQR_line_MHz": 2.75}, "Sn": {"Vzz_1e21_V_per_m2": -1.16, "asymmetry": 0.0}, "Ge": {"Vzz_1e21_V_per_m2": -4.98, "asymmetry": 0.86, "isotope": "73Ge", "quadrupole_coupling_size_MHz": 23.6, "highest_NQR_line_MHz": 3.69}}}, "structure": {"cell": {"a": 8.372, "c": 14.426}, "sites": [["La", "4c", 0, 0, 0], ["La", "16l", 0.1576, 0.6576, 0.1406], ["Sn", "4a", 0, 0, 0.25], ["Ge", "8h", 0.3523, 0.8523, 0]], "relaxed_in": "r²SCAN", "starting_structure": "a calculated one from the Alexandria database"}, "ground_state": {"method": "r²SCAN", "program": "dft", "energy_above_hull_meV_per_atom": 14, "magnetic_order": "ferromagnetic", "kind_of_order_is_decided_in_this_method": false}, "notes_on_the_results": {"notes": ["At Sn and Ge, a coarser mesh of k-points may change the gradient by up to a quarter, or by 0.04 × 10²¹ V/m² where it is small.", "Where the asymmetry is near 1, Vzz's sign and axis say little."]}, "run_times": {"this_property": ["r²SCAN single point with electric field gradients (16 atoms, 432 k-points, spin-polarised): 3.6 min on 16 vCPUs (Intel Xeon).", "r²SCAN single point with electric field gradients on a coarser k-mesh as a check (16 atoms, 200 k-points, spin-polarised): 7.3 min on 4 vCPUs (Intel Xeon).", "Together these used 87 vCPU-minutes."]}}